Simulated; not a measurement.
{"film": "amorphous In–Ga–Zn oxide (In:Ga:Zn = 3:2:1)", "defect": "two H in an oxygen vacancy", "method": "Plane-wave PAW DFT in VASP 6.6.1, with the potentials In_d, Ga_d_GW, Zn, O and H, at 450 eV, in a periodic amorphous cell of about 72 metal atoms, made self-consistent at the one k-point (¼, ¼, ¼). Each run begins with a rough one in PBEsol, which in a charged cell gives a BRMIX warning, as it starts from neutral atoms. Every run is a single point at a structure that r²SCAN relaxed in our DFT code, in a cell that a learned potential had quenched. A defect's structure is a minimum from a search about one site. It needn't be the lowest there, nor its charge the stable one. The cell has one defect for about 100 O, and a uniform background cancels any charge. Its O are matched to the perfect film's by the least movement, which also names any vacant site, and a distance from the defect is from the nearest of that site and its H. r²SCAN and LAK are meta-GGAs, and HSE06 is a screened hybrid. A hyperfine coupling, as ESR or ENDOR sees it, is between the cell's one unpaired electron and a nucleus, with the atoms at rest, scalar relativity and no spin–orbit coupling. It has an isotropic (Fermi contact) part and a dipolar one, and its principal values include both. The core's polarisation is included for O, and left out for the metals. The nuclear g-factors are 5.586 for ¹H, −0.758 for ¹⁷O, 1.231 for ¹¹⁵In, 1.344 for ⁶⁹Ga and 0.350 for ⁶⁷Zn, from PySCF's table. An atom's spin is that within its own sphere, so the atoms' spins add up to less than one, and H's small sphere holds only about 37% of a neutral H atom's. The spread is the share of the atoms over which the spin lies, by the participation ratio of their spins' sizes. The pattern's standard deviation is that in field of all the ESR lines together, resolved splittings included, from the couplings of all the cell's In, Ga and H, taken as those isotopes, over all directions, at a g of 2 and in a much greater field. It isn't one line's width, and where one nucleus gives most of it, ESR may see separate lines. In, Ga and Zn count as bonded to O within 2.65, 2.35 and 2.5 Å, and to H within 2.45, 2.2 and 2.25, and H to O within 1.3.", "film's_making": "The film is modelled by 8 cubic, periodic and stoichiometric cells of 174 atoms, with no surface and no hydrogen of their own. A learned potential cooled each from a melt, at 10 K/ps from 1,900 to 700 K, at no pressure. r²SCAN relaxed the cells to zero pressure, though a cube keeps a shear stress of about 1 GPa, and aged them: it put a vacancy (neutral, and +2) or a proton at each O, or a hydride beside each metal atom, relaxed, undid that and relaxed again, and kept any form that was over 0.04 eV lower with no O–O or metal–metal bond. A wider search can still find lower ones. A sputtered or ALD film isn't made so, and its structure may differ.", "known_errors": "Such a form is almost never the stable one, and many sites have none. Of about 2,100, 99% lay over the mean of the two neighbouring charges in HSE06, and a neutral H atom by 1.7 to 3.2 eV. In eight small radicals in r²SCAN, each element's largest principal values were on average within 3% of those of PySCF with all electrons. In another, whose spin lies in a p orbital of O, r²SCAN's isotropic part there was 50% too large, and HSE06's 4%. At a Zn with spin in its d shell, the core's term that is left out can exceed the isotropic coupling. In six defects' cells in r²SCAN, four k-points moved the largest isotropic coupling by at most 3%, though in three the gap closed, so a larger cell, which wasn't tried, might not hold the electron so. LAK's and HSE06's values are at r²SCAN's structure, and would differ at their own. No second code has repeated a film.", "lab_check": "Against the largest principal values at ten nuclei, of interstitial Zn in ZnSe, H in CaF₂, muonium in MgO and the radicals ZnH, GaO and InO, HSE06's median miss was 5%, with eight within 30%, which passes our bars of 15% and three quarters. r²SCAN's was 5%, and LAK's 6%. But the only Ga and In among them, in GaO and InO, were 46 and 68% too small in HSE06, 30 and 44% in r²SCAN, and 10 and 12% in LAK. We found no measured coupling of a vacancy, or in a film.", "series": "Hyperfine couplings: pairs of H in oxygen vacancies in amorphous In–Ga–Zn oxide (In:Ga:Zn = 3:2:1)", "cell": {"name": "cell 1, site 157", "atoms_with_no_defect": "In36 Ga24 Zn12 O102", "side_Å": 13.07, "film's_density_g/cm³": 6.15}, "charge": "+1", "hydrogen_is": "H₂", "metals_about_the_vacant_site_in_the_perfect_film": "In2GaZn", "atoms_within_4_Å_of_the_defect_or_described_below,_by_their_numbers_in_this_cell,_xyz_in_Å": "the vacant site: -0.40 0.42 0.31; H 173: 0.00 0.00 0.00; H 174: 0.64 -0.41 -0.07; Ga 48: -2.15 1.37 0.67; Zn 70: 0.71 0.95 -2.02; O 110: 1.34 -1.73 1.80; In 17: -0.51 -2.26 1.05; O 118: 0.89 -0.87 -2.63; O 133: 1.91 1.87 -0.70; O 85: -1.96 -0.19 -2.27; O 151: 0.81 1.47 2.89; O 121: 3.67 -0.57 -0.40; O 73: -2.42 1.16 2.49; In 7: 1.90 2.18 1.34; O 77: -2.48 -1.92 0.67; O 79: -0.89 -2.77 -1.54; O 153: -2.45 2.85 -0.41; O 99: -1.00 -1.38 2.97; Ga 47: -0.81 -1.54 -2.92; O 137: -3.80 0.56 0.21; Ga 58: 3.49 0.92 -1.39; In 19: -3.36 -1.12 -1.06; O 127: -0.43 2.18 -2.85; In 12: 0.88 -0.46 3.63; In 23: 3.37 -2.33 -1.59; Zn 68: -1.15 3.54 -1.63; O 146: 2.56 1.08 -3.01; Ga 42: 2.75 -2.92 1.89; O 167: 2.91 -3.60 0.20; In 35: -4.42 3.65 -0.38; In 10: -3.33 2.75 3.41; In 0: -2.43 -0.41 4.12", "about_this_form": ["In r²SCAN this form's highest filled level lies over the conduction edge or within 0.3 eV of it, so in a larger cell the band may take its electrons."], "electrons": "one more than O²⁻, OH⁻, H⁻ and H₂ need", "energy_over_the_mean_of_the_two_neighbouring_charges'_forms_in_HSE06_in_dft,_which_is_positive_if_this_form_is_never_the_stable_one_eV": 1.75, "spin's_spread": {"r²SCAN": 0.025, "LAK": 0.025, "HSE06": 0.022}, "atom_with_the_most_spin_in_its_sphere": {"r²SCAN": "Ga 48", "LAK": "Ga 48", "HSE06": "Ga 48"}, "nuclei,_which_are_any_H_and_the_atoms_with_the_most_spin_or_contact_density": [{"nucleus": "¹H of atom 174", "neighbours_(and_how_many_O_each_metal_has)": "In at 2.45 Å (4 O); nearest O at 2.40 and 2.61 Å; H at 0.766 Å", "spin_in_s,_p_and_d": {"r²SCAN": "0.033 -0.001 0.000", "LAK": "0.035 -0.001 0.000", "HSE06": "0.032 -0.001 0.000"}, "isotropic_coupling_MHz": {"r²SCAN": 134, "LAK": 141, "HSE06": 129}, "principal_values_MHz": {"r²SCAN": [132, 133, 137], "LAK": [140, 141, 144], "HSE06": [127, 128, 133]}}, {"nucleus": "¹H of atom 173", "neighbours_(and_how_many_O_each_metal_has)": "no metal; nearest O at 2.77 and 2.83 Å; H at 0.766 Å", "spin_in_s,_p_and_d": {"r²SCAN": "-0.006 0.006 0.000", "LAK": "-0.007 0.006 0.000", "HSE06": "-0.007 0.006 0.000"}, "isotropic_coupling_MHz": {"r²SCAN": -28.1, "LAK": -31.5, "HSE06": -28.8}, "principal_values_MHz": {"r²SCAN": [-1.1, -41.4, -41.8], "LAK": [-3.2, -45.4, -45.8], "HSE06": [-1.0, -42.4, -42.9]}}, {"nucleus": "⁶⁹Ga of atom 48", "neighbours": "O at 1.85, 1.86 and 1.90 Å; nearest metal Ga at 3.03 Å", "from_the_defect_Å": 2.02, "in_the_perfect_film": "O at 1.84, 1.85, 1.88 and 1.89 Å; nearest metal Ga at 3.03 Å", "moved_from_there_Å": 0.16, "spin_in_s,_p_and_d": {"r²SCAN": "0.139 0.119 0.006", "LAK": "0.142 0.116 0.005", "HSE06": "0.145 0.121 0.010"}, "isotropic_coupling_MHz": {"r²SCAN": 2702, "LAK": 2805, "HSE06": 2793}, "principal_values_MHz": {"r²SCAN": [2627, 2631, 2848], "LAK": [2727, 2728, 2960], "HSE06": [2716, 2719, 2945]}}, {"nucleus": "¹⁷O of atom 153", "neighbours_(and_how_many_O_each_metal_has)": "Ga at 1.85 Å (3 O), Zn at 1.92 Å (4 O), In at 2.13 Å (5 O)", "from_the_defect_Å": 3.26, "in_the_perfect_film": "Ga at 1.85 Å (4 O), Zn at 1.95 Å (4 O), In at 2.16 Å (5 O)", "moved_from_there_Å": 0.17, "spin_in_s,_p_and_d": {"r²SCAN": "0.011 0.049 0.000", "LAK": "0.010 0.057 0.000", "HSE06": "0.011 0.048 0.000"}, "isotropic_coupling_MHz": {"r²SCAN": -97, "LAK": -97, "HSE06": -100}, "principal_values_MHz": {"r²SCAN": [-87, -87, -118], "LAK": [-86, -86, -117], "HSE06": [-89, -89, -121]}}, {"nucleus": "¹⁷O of atom 73", "neighbours_(and_how_many_O_each_metal_has)": "Ga at 1.86 Å (3 O), In at 2.05 Å (6 O), In at 2.26 Å (6 O)", "from_the_defect_Å": 3.06, "in_the_perfect_film": "Ga at 1.84 Å (4 O), In at 2.04 Å (6 O), In at 2.28 Å (6 O)", "moved_from_there_Å": 0.04, "spin_in_s,_p_and_d": {"r²SCAN": "0.008 0.044 0.000", "LAK": "0.008 0.051 0.000", "HSE06": "0.008 0.043 0.000"}, "isotropic_coupling_MHz": {"r²SCAN": -73.0, "LAK": -74.2, "HSE06": -74.7}, "principal_values_MHz": {"r²SCAN": [-63.2, -63.9, -91.8], "LAK": [-64.0, -64.8, -93.7], "HSE06": [-65.1, -65.6, -93.5]}}, {"nucleus": "¹¹⁵In of atom 35", "neighbours": "O at 2.08, 2.13, 2.21, 2.21 and 2.27 Å; nearest metal Zn at 3.30 Å", "from_the_defect_Å": 5.21, "in_the_perfect_film": "O at 2.09, 2.16, 2.22, 2.24 and 2.27 Å; nearest metal Ga at 3.34 Å", "moved_from_there_Å": 0.13, "spin_in_s,_p_and_d": {"r²SCAN": "0.015 0.006 0.001", "LAK": "0.014 0.006 0.001", "HSE06": "0.014 0.006 0.001"}, "isotropic_coupling_MHz": {"r²SCAN": 451, "LAK": 383, "HSE06": 402}, "principal_values_MHz": {"r²SCAN": [444, 445, 463], "LAK": [376, 377, 396], "HSE06": [395, 395, 414]}}, {"nucleus": "¹¹⁵In of atom 10", "neighbours": "O at 2.03, 2.05, 2.17, 2.21, 2.32 and 2.47 Å; nearest metal In at 3.07 Å", "from_the_defect_Å": 4.85, "in_the_perfect_film": "O at 2.04, 2.04, 2.17, 2.20, 2.34 and 2.49 Å; nearest metal In at 3.07 Å", "moved_from_there_Å": 0.06, "spin_in_s,_p_and_d": {"r²SCAN": "0.007 0.002 0.001", "LAK": "0.006 0.002 0.000", "HSE06": "0.007 0.002 0.000"}, "isotropic_coupling_MHz": {"r²SCAN": 203, "LAK": 170, "HSE06": 184}, "principal_values_MHz": {"r²SCAN": [201, 201, 208], "LAK": [167, 168, 175], "HSE06": [182, 182, 189]}}, {"nucleus": "¹¹⁵In of atom 0", "neighbours": "O at 2.08, 2.16, 2.20, 2.25, 2.26 and 2.30 Å; nearest metal In at 3.09 Å", "from_the_defect_Å": 4.39, "in_the_perfect_film": "O at 2.06, 2.17, 2.18, 2.26, 2.28 and 2.28 Å; nearest metal In at 3.11 Å", "moved_from_there_Å": 0.09, "spin_in_s,_p_and_d": {"r²SCAN": "0.002 0.001 0.001", "LAK": "0.002 0.000 0.000", "HSE06": "0.002 0.001 0.001"}, "isotropic_coupling_MHz": {"r²SCAN": 60.8, "LAK": 43.8, "HSE06": 51.1}, "principal_values_MHz": {"r²SCAN": [59.4, 59.9, 63.2], "LAK": [42.4, 42.8, 46.1], "HSE06": [49.6, 50.0, 53.6]}}], "ESR_pattern's_standard_deviation_mT": {"whole": {"r²SCAN": 120.0, "LAK": 120.5, "HSE06": 120.9}, "without_the_nucleus_that_adds_most": {"r²SCAN": 52.4, "LAK": 44.1, "HSE06": 46.4}}, "run_times": ["r²SCAN single point with spin, and hyperfine couplings, in VASP (175 atoms): 2,224 s on 16 vCPUs (AMD EPYC).", "LAK single point with spin, and hyperfine couplings, in VASP (175 atoms): 2,820 s on 16 vCPUs (AMD EPYC).", "HSE06 single point with spin, and hyperfine couplings, in VASP (175 atoms): 3,975 s on 32 vCPUs (AMD EPYC)."]}